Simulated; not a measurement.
{"formula": "Ba6PtS5", "space_group": "C2/m", "property": "infrared spectrum", "method": {"name": "r²SCAN+rVV10, from the harmonic vibrations at Γ and the Born charges, with the response to a field in r²SCAN", "program": "dft", "known_error": "In our tests of r²SCAN on 200 measured infrared and Raman lines of 41 crystals, half of the frequencies were within 1.6% and nine in ten within 7%, soft ones worst, but no intensity was compared with a measurement."}, "notes": ["By symmetry, the optical modes are 7Ag + 8Bg, seen in Raman spectra alone; and 7Au + 11Bu, seen in infrared spectra alone.", "Only a few kinds of bond are examined in naming a mode's motion, so it may also stretch others.", "The lines are at their harmonic, transverse frequencies. Stability away from Γ wasn't calculated. Intensities are areas, averaged over directions and for a mole of the formula as it's written. A relative one has the largest as 100, and is null where symmetry forbids the line. Brackets give the direction of the field that is absorbed. Only the main shares of the kinetic energy are given.", "The values leave out spin–orbit coupling.", "The remaining notes are on the crystal's structure and ground state.", "The gap in r²SCAN+rVV10 is typically 20 to 30% too narrow, by our tests.", "With spin–orbit coupling a gap in r²SCAN+rVV10 is usually too narrow, so it needn't be nearer the real one than the gap without."], "caution": "Some of these results are doubtful; see the notes after them.", "values": {"infrared_active_lines": 18, "strongest_line_cm-1": 159, "its_intensity_km_per_mol": 1259, "total_intensity_km_per_mol": 4144, "highest_polar_longitudinal_frequency_cm-1": 249, "lines": [{"frequency_cm-1": 62, "symmetry": "Bu (⊥ b)", "relative_intensity": 1, "raman_active": false, "kinetic_energy": "Pt 67%, Ba 29%"}, {"frequency_cm-1": 64, "symmetry": "Bu (⊥ b)", "relative_intensity": 2, "raman_active": false, "kinetic_energy": "Pt 76%, Ba 22%"}, {"frequency_cm-1": 65, "symmetry": "Au (∥ b)", "relative_intensity": 2, "raman_active": false, "kinetic_energy": "Pt 74%, Ba 24%"}, {"frequency_cm-1": 75, "symmetry": "Bg", "relative_intensity": null, "raman_active": true, "kinetic_energy": "Ba 99%"}, {"frequency_cm-1": 75, "symmetry": "Ag", "relative_intensity": null, "raman_active": true, "kinetic_energy": "Ba 100%"}, {"frequency_cm-1": 77, "symmetry": "Bu (⊥ b)", "relative_intensity": 2, "raman_active": false, "kinetic_energy": "Ba 86%"}, {"frequency_cm-1": 78, "symmetry": "Bg", "relative_intensity": null, "raman_active": true, "kinetic_energy": "Ba 98%"}, {"frequency_cm-1": 80, "symmetry": "Au (∥ b)", "relative_intensity": 2, "raman_active": false, "kinetic_energy": "Ba 89%"}, {"frequency_cm-1": 80, "symmetry": "Ag", "relative_intensity": null, "raman_active": true, "kinetic_energy": "Ba 98%"}, {"frequency_cm-1": 82, "symmetry": "Bu (⊥ b)", "relative_intensity": 2, "raman_active": false, "kinetic_energy": "Ba 93%"}, {"frequency_cm-1": 85, "symmetry": "Bu (⊥ b)", "relative_intensity": 3, "raman_active": false, "kinetic_energy": "Ba 90%"}, {"frequency_cm-1": 86, "symmetry": "Bg", "relative_intensity": null, "raman_active": true, "kinetic_energy": "Ba 95%"}, {"frequency_cm-1": 89, "symmetry": "Bg", "relative_intensity": null, "raman_active": true, "kinetic_energy": "Ba 93%"}, {"frequency_cm-1": 106, "symmetry": "Au (∥ b)", "relative_intensity": 1, "raman_active": false, "kinetic_energy": "Ba 99%"}, {"frequency_cm-1": 107, "symmetry": "Ag", "relative_intensity": null, "raman_active": true, "kinetic_energy": "Ba 98%"}, {"frequency_cm-1": 108, "symmetry": "Ag", "relative_intensity": null, "raman_active": true, "kinetic_energy": "Ba 98%"}, {"frequency_cm-1": 109, "symmetry": "Au (∥ b)", "relative_intensity": 0, "raman_active": false, "kinetic_energy": "Ba 98%"}, {"frequency_cm-1": 133, "symmetry": "Ag", "relative_intensity": null, "raman_active": true, "kinetic_energy": "Ba 100%"}, {"frequency_cm-1": 158, "symmetry": "Bu (⊥ b)", "relative_intensity": 99, "raman_active": false, "kinetic_energy": "S 84%, Ba 16%", "motion": "stretches Ba–S"}, {"frequency_cm-1": 159, "symmetry": "Bu (⊥ b)", "relative_intensity": 98, "raman_active": false, "kinetic_energy": "S 85%", "motion": "stretches Ba–S"}, {"frequency_cm-1": 159, "symmetry": "Au (∥ b)", "relative_intensity": 100, "raman_active": false, "kinetic_energy": "S 84%, Ba 15%", "motion": "stretches Ba–S"}, {"frequency_cm-1": 169, "symmetry": "Bg", "relative_intensity": null, "raman_active": true, "kinetic_energy": "S 97%", "motion": "stretches Ba–S"}, {"frequency_cm-1": 172, "symmetry": "Bu (⊥ b)", "relative_intensity": 2, "raman_active": false, "kinetic_energy": "S 96%", "motion": "stretches Ba–S"}, {"frequency_cm-1": 172, "symmetry": "Bg", "relative_intensity": null, "raman_active": true, "kinetic_energy": "S 96%", "motion": "stretches Ba–S"}, {"frequency_cm-1": 173, "symmetry": "Bu (⊥ b)", "relative_intensity": 3, "raman_active": false, "kinetic_energy": "S 96%", "motion": "stretches Ba–S"}, {"frequency_cm-1": 173, "symmetry": "Au (∥ b)", "relative_intensity": 1, "raman_active": false, "kinetic_energy": "S 97%", "motion": "stretches Ba–S"}, {"frequency_cm-1": 174, "symmetry": "Ag", "relative_intensity": null, "raman_active": true, "kinetic_energy": "S 94%", "motion": "stretches Ba–S"}, {"frequency_cm-1": 178, "symmetry": "Bg", "relative_intensity": null, "raman_active": true, "kinetic_energy": "S 93%", "motion": "stretches Ba–S"}, {"frequency_cm-1": 190, "symmetry": "Bu (⊥ b)", "relative_intensity": 4, "raman_active": false, "kinetic_energy": "S 98%", "motion": "stretches Ba–S"}, {"frequency_cm-1": 191, "symmetry": "Au (∥ b)", "relative_intensity": 3, "raman_active": false, "kinetic_energy": "S 98%", "motion": "stretches Ba–S"}, {"frequency_cm-1": 202, "symmetry": "Ag", "relative_intensity": null, "raman_active": true, "kinetic_energy": "S 99%", "motion": "stretches Ba–S"}, {"frequency_cm-1": 203, "symmetry": "Bg", "relative_intensity": null, "raman_active": true, "kinetic_energy": "S 99%", "motion": "stretches Ba–S"}, {"frequency_cm-1": 218, "symmetry": "Bu (⊥ b)", "relative_intensity": 4, "raman_active": false, "kinetic_energy": "S 99%", "motion": "stretches Ba–S"}]}, "structure": {"cell": {"a": 7.816, "b": 13.538, "c": 7.816, "beta": 109.48}, "sites": [["Ba", "4i", 0.2498, 0, 0.7499], ["Ba", "8j", 0.2502, 0.3334, 0.7505], ["Pt", "2a", 0, 0, 0], ["S", "2d", 0, 0.5, 0.5], ["S", "4g", 0, 0.3336, 0], ["S", "4h", 0, 0.1673, 0.5]], "relaxed_in": "r²SCAN+rVV10", "starting_structure": "a calculated one from the Alexandria database"}, "ground_state": {"method": "r²SCAN+rVV10", "program": "dft", "energy_above_hull_meV_per_atom": 32, "magnetic_order": "none"}, "notes_on_the_results": {"notes": ["The second strongest line, at 158 cm⁻¹, is 99% as strong as the strongest, so a small error could make them change places.", "The Born charges, as means over directions and each element's atoms, are 2.55 for Ba, −1.93 for Pt and −2.67 for S."]}, "run_times": {"this_property": ["r²SCAN+rVV10 finite-difference Γ-point phonons with their ground state (12 atoms, 36 k-points): 96 s on 16 vCPUs (Intel Xeon).", "r²SCAN DFPT permittivity and Born charges with their ground state (12 atoms, 36 k-points, further k-points of its own for the field's response): 42 s on 16 vCPUs (AMD EPYC).", "Together these used 37 vCPU-minutes."]}}